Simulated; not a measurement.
{"material": "amorphous Al₆₃Si₃₇ oxide", "family": "silicate glasses and oxynitrides", "design": {"base": "Al", "second": "Si", "second_percent": 37, "third": null, "third_percent": 0, "fourth": null, "fourth_percent": 0, "nitrogen": 0}, "nominal_atomic_percent": {"Al": 23.46, "O": 62.76, "Si": 13.78}, "method": "One cell of this glass, which learned potentials quenched from the melt and DFT then relaxed. One cell's values scatter about the glass's. Springs kept the hot anions from pairing. So fast a quench leaves more disorder than a real glass has, and the composition may really crystallise or unmix. VASP then calculated the cells in r²SCAN+rVV10 at one k-point, without spin. A cell counts as relaxed if no force is over 0.15 eV/Å. A learned potential proposes how the ions follow a strain or a field, and directions in which it slides are pinned. That can leave one cell's modulus a fifth too high. The moduli are Voigt's averages, an upper bound. Neighbours are counted within 1.32 times the cation's usual distance to its three nearest anions, and their means are over the cations. The mean bond length averages each kind of bond's median. The formation energy is from the elements' crystals and molecules, whose runs had their own cutoff and k-meshes, with no correction. The electrons' responses are plain r²SCAN's. The spectrum is of independent electrons on a finer mesh, with the empty bands raised by HSE06's shift. Tauc's line is fitted where α is 30,000 to 200,000 per cm, and no gap is given where it ends well below the cells' lowest transitions. The index is at 633 nm, from ε∞ in a finite field, with that spectrum's dispersion.", "check_against_measurements": {"summary": "Against measurements on dense films and bulk glasses of oxides and oxynitrides, this method's mean error, and its root-mean-square error in a change, were: density 1% low and 5% (45 cases); Young's modulus 18% low and 21% (29 cases); index 1% high and 3% (34 cases); dielectric constant κ 3% low and 37% (76 cases); Tauc gap 13% low and 23% (31 cases, and 1 with no value). Over amorphous materials of all sorts, they were 1% high and 2% for 50 bond lengths, and 1% high and 13% for 53 coordination numbers. No formation energy or thermal conductivity was compared.", "properties": {"density": {"bar": "met", "least_change_taken_as_resolved": "12%"}, "Young's modulus": {"bar": "missed, with an error in a change of 21% (23% among films), against a bar of 11% and 64% for predicting no change", "least_change_taken_as_resolved": "26%"}, "refractive index": {"bar": "missed, with an error in a change of 4.1% among films, against a bar of 3.5% and 19% for predicting no change", "least_change_taken_as_resolved": "7%"}, "dielectric constant κ": {"bar": "missed, with an error in a change of 37% (45% among films), against a bar of 15% and 90% for predicting no change", "least_change_taken_as_resolved": "57%"}, "Tauc gap": {"bar": "missed, with an error in a change of 23%, against a bar of 9% and 39% for predicting no change", "least_change_taken_as_resolved": "26%"}, "mean bond length": {"bar": "missed, with an error in a change of 2.7% among films, against a bar of 2% and 22% for predicting no change", "least_change_taken_as_resolved": "4%"}, "mean coordination number": {"bar": "missed, with an error in a change of 13% (15% among films), against a bar of 10% and 69% for predicting no change", "least_change_taken_as_resolved": "17%"}}}, "atoms_in_the_cell": {"Al": 24, "O": 64, "Si": 14}, "density_g_per_cm3": 2.859, "youngs_modulus_gpa": 106.358, "mean_coordination": 4.342, "mean_bond_length_angstrom": 1.753, "formation_energy_ev_per_atom": -3.098, "bulk_modulus_gpa": 62.1, "shear_modulus_gpa": 43.785, "failures": [], "structure_from_the_learned_potential": {"cubic_cell_side_angstrom": 10.642, "positions_angstrom": {"Al": [[3.429, 10.277, 6.626], [8.62, 3.731, 2.299], [7.214, 9.089, 7.999], [2.559, 1.354, 1.391], [5.083, 1.136, 1.989], [5.58, 7.953, 3.886], [6.117, 0.386, 4.953], [6.061, 1.498, 7.518], [7.608, 6.056, 4.375], [7.655, 3.257, 6.137], [0.673, 2.637, 3.274], [8.385, 9.144, 3.565], [6.061, 3.35, 3.68], [4.215, 3.083, 9.955], [9.275, 10.277, 5.767], [1.074, 9.025, 4.935], [1.761, 4.637, 9.395], [2.028, 10.554, 8.943], [5.84, 0.431, 9.969], [0.222, 1.523, 10.595], [0.008, 7.289, 10.241], [6.984, 4.585, 8.759], [3.513, 9.441, 3.511], [1.936, 7.54, 7.736]], "O": [[2.611, 0.953, 7.592], [2.364, 2.992, 3.471], [6.577, 0.922, 0.918], [0.245, 10.517, 8.99], [3.974, 6.671, 6.715], [8.518, 2.004, 2.609], [6.81, 0.082, 8.548], [5.771, 4.025, 10.122], [2.467, 5.221, 4.95], [2.026, 5.982, 8.376], [6.539, 8.249, 0.731], [3.529, 0.284, 2.403], [9.224, 1.019, 0.221], [0.212, 1.766, 4.677], [7.199, 5.833, 0.113], [7.182, 4.232, 4.708], [8.339, 10.04, 2.118], [2.755, 9.171, 8.012], [4.992, 0.389, 6.489], [9.308, 6.21, 4.918], [0.877, 1.852, 1.688], [9.077, 3.809, 0.667], [4.616, 4.157, 4.016], [4.69, 9.887, 10.539], [10.328, 4.11, 3.195], [4.074, 7.285, 10.59], [4.075, 2.232, 0.927], [6.119, 6.647, 5.226], [0.254, 5.517, 10.177], [3.356, 2.951, 5.993], [0.192, 6.757, 2.824], [5.222, 9.67, 4.218], [6.846, 1.739, 5.855], [0.388, 3.16, 9.735], [4.982, 5.537, 1.584], [5.746, 1.607, 3.533], [0.925, 2.856, 7.015], [1.173, 8.064, 0.629], [6.717, 3.776, 2.019], [7.71, 10.145, 4.907], [3.845, 7.522, 4.288], [3.11, 4.684, 10.629], [5.916, 8.406, 7.091], [2.663, 9.955, 5.085], [1.795, 8.719, 3.171], [9.989, 9.269, 4.398], [7.643, 7.87, 9.103], [6.804, 3.176, 7.721], [8.843, 9.316, 7.322], [0.459, 9.678, 6.527], [9.329, 3.573, 6.044], [8.733, 4.614, 8.876], [5.002, 1.711, 9.074], [4.559, 8.471, 2.238], [9.48, 1.091, 6.7], [8.416, 5.477, 2.77], [2.904, 3.324, 8.655], [1.726, 7.524, 5.891], [1.979, 0.844, 10.417], [6.25, 5.801, 7.782], [2.551, 6.36, 1.979], [7.32, 7.724, 3.481], [0.268, 7.984, 8.56], [9.184, 7.523, 0.463]], "Si": [[1.423, 7.524, 2.117], [4.943, 8.487, 0.672], [3.613, 5.99, 0.843], [9.89, 5.679, 3.519], [3.044, 6.662, 5.371], [2.464, 2.557, 7.269], [10.355, 9.417, 7.931], [9.797, 4.275, 10.002], [10.31, 2.326, 6.099], [8.257, 0.851, 1.495], [5.614, 6.856, 6.79], [6.212, 4.807, 0.868], [3.189, 3.799, 4.577], [7.684, 7.414, 10.61]]}}, "structure_relaxed_by_dft": {"cubic_cell_side_angstrom": 10.624, "positions_angstrom": {"Al": [[3.443, 10.254, 6.614], [8.603, 3.725, 2.288], [7.203, 9.085, 7.978], [2.547, 1.354, 1.396], [5.071, 1.136, 1.988], [5.563, 7.944, 3.878], [6.109, 0.394, 4.945], [6.054, 1.511, 7.506], [7.589, 6.057, 4.378], [7.639, 3.276, 6.141], [0.644, 2.609, 3.26], [8.374, 9.13, 3.56], [6.058, 3.336, 3.689], [4.203, 3.078, 9.94], [9.277, 10.28, 5.751], [1.076, 9.018, 4.924], [1.765, 4.622, 9.379], [2.05, 10.53, 8.934], [5.829, 0.434, 9.945], [0.223, 1.487, 10.55], [0.021, 7.273, 10.213], [6.975, 4.592, 8.768], [3.509, 9.431, 3.505], [1.947, 7.52, 7.719]], "O": [[2.616, 0.942, 7.577], [2.333, 2.97, 3.475], [6.561, 0.919, 0.915], [0.257, 10.513, 8.983], [3.945, 6.661, 6.71], [8.51, 1.997, 2.602], [6.81, 0.094, 8.531], [5.758, 4.009, 10.111], [2.45, 5.202, 4.942], [2.029, 5.969, 8.367], [6.523, 8.216, 0.726], [3.522, 0.286, 2.405], [9.196, 1.013, 0.198], [0.179, 1.734, 4.668], [7.19, 5.81, 0.084], [7.157, 4.248, 4.715], [8.327, 10.013, 2.105], [2.761, 9.148, 7.992], [4.996, 0.397, 6.479], [9.29, 6.205, 4.922], [0.857, 1.833, 1.674], [9.056, 3.811, 0.659], [4.603, 4.141, 3.984], [4.679, 9.865, 10.501], [10.297, 4.093, 3.193], [4.057, 7.264, 10.565], [4.065, 2.23, 0.931], [6.106, 6.65, 5.237], [0.266, 5.499, 10.163], [3.373, 2.944, 5.982], [0.188, 6.736, 2.815], [5.214, 9.656, 4.22], [6.831, 1.765, 5.834], [0.394, 3.139, 9.712], [4.988, 5.541, 1.591], [5.743, 1.597, 3.525], [0.936, 2.852, 6.982], [1.177, 8.053, 0.626], [6.707, 3.763, 2.026], [7.707, 10.145, 4.896], [3.838, 7.502, 4.279], [3.109, 4.66, 10.62], [5.876, 8.404, 7.104], [2.665, 9.939, 5.08], [1.794, 8.702, 3.172], [9.976, 9.251, 4.385], [7.638, 7.862, 9.075], [6.794, 3.184, 7.723], [8.83, 9.305, 7.3], [0.458, 9.689, 6.507], [9.315, 3.58, 6.029], [8.73, 4.613, 8.843], [4.994, 1.713, 9.056], [4.546, 8.461, 2.23], [9.455, 1.1, 6.722], [8.391, 5.472, 2.767], [2.903, 3.314, 8.639], [1.709, 7.512, 5.877], [1.998, 0.838, 10.402], [6.215, 5.794, 7.792], [2.548, 6.341, 1.986], [7.302, 7.717, 3.486], [0.279, 7.981, 8.541], [9.176, 7.502, 0.456]], "Si": [[1.42, 7.509, 2.116], [4.928, 8.467, 0.664], [3.609, 5.971, 0.849], [9.868, 5.665, 3.522], [3.025, 6.645, 5.355], [2.472, 2.546, 7.253], [10.34, 9.414, 7.916], [9.787, 4.26, 9.974], [10.285, 2.323, 6.095], [8.239, 0.846, 1.482], [5.586, 6.849, 6.797], [6.207, 4.792, 0.871], [3.18, 3.784, 4.562], [7.676, 7.395, 10.582]]}}, "run_times": ["melt and quench on the learned potential PET-MAD-S 1.6 (with VASP's single points, to correct its pressure), 6 runs (102 atoms): 2,758 to 7,194 s each on 4 vCPUs (AMD EPYC, Intel Xeon).", "r²SCAN+rVV10 relaxation in VASP, 6 runs (102 atoms): 183 to 449 s each on 16 vCPUs (AMD EPYC, Intel Xeon).", "r²SCAN response to a field in VASP, 4 runs (102 atoms): 922 to 1,826 s each on 16 vCPUs (AMD EPYC).", "r²SCAN+rVV10 force constants in VASP, 4 runs (102 atoms): 426 to 486 s each on 16 vCPUs (AMD EPYC, Intel Xeon).", "r²SCAN+rVV10 elastic constants in VASP, 6 runs (102 atoms): 752 to 1,011 s each on 16 vCPUs (AMD EPYC).", "HSE06 levels in VASP, 4 runs (102 atoms): 116 to 125 s each on 16 vCPUs (AMD EPYC).", "r²SCAN optical spectrum in VASP, 4 runs (102 atoms): 314 to 510 s each on 16 vCPUs (AMD EPYC, Intel Xeon)."]}